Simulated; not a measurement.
{"formula": "SrCa2Rh3O8", "space_group": "R3m", "property": "plasma frequency and Fermi velocity", "method": {"name": "r²SCAN", "program": "The DFT code and BoltzTraP2 26.3.1", "known_error": "In our tests on 28 metals, its plasma frequencies missed the measured ones by 13% in the median and were mostly too high, most of all in the magnets Fe and FeSn, at 1.7 and 2.6 times the measured."}, "notes": ["BoltzTraP2 interpolated the bands from 396 irreducible k-points. The sums over the Fermi surface are at 300 K, without spin–orbit coupling. The plasma frequency is Drude's, unscreened. All electrons are taken to have one mean free path λ, which isn't calculated. Correlations that make electrons heavier are left out.", "These are the figures of the magnetic order that is given, and can change much with that order.", "The remaining notes are on the crystal's structure and ground state.", "Without a U, r²SCAN can turn an insulating oxide or halide with moments into a metal.", "r²SCAN can give a metal moments that are too large, or that the real one lacks, and can choose the wrong order."], "caution": "Some of these results are doubtful; see the notes after them.", "structure": {"cell": {"a": 6.416, "c": 15.828}, "sites": [["Sr", "3a", 0, 0, 0], ["Ca", "3a", 0, 0, 0.24], ["Ca", "3a", 0, 0, 0.6196], ["Rh", "9b", 0.1675, 0.8325, 0.4545], ["O", "3a", 0, 0, 0.3899], ["O", "3a", 0, 0, 0.849], ["O", "9b", 0.1444, 0.8556, 0.7231], ["O", "9b", 0.1831, 0.8169, 0.187]], "relaxed_in": "r²SCAN", "starting_structure": "a calculated one from the Alexandria database"}, "values": {"plasma_frequency_eV": 0.35, "rms_fermi_velocity_1e5_m_per_s": 1.08, "resistivity_times_mean_free_path_1e-16_ohm_m2": 474, "lowest_plasma_frequency_eV": 0.05, "highest_plasma_frequency_eV": 0.43, "resistivity_times_mean_free_path_along_best_axis_1e-16_ohm_m2": 322, "resistivity_times_mean_free_path_along_worst_axis_1e-16_ohm_m2": null}, "ground_state": {"method": "r²SCAN", "program": "dft", "energy_above_hull_meV_per_atom": 86, "magnetic_order": "antiferromagnetic", "kind_of_order_is_decided_in_this_method": false}, "notes_on_the_results": {"notes": ["The plasma frequency is 0.43 eV in the ab plane and 0.05 along c, with a root mean square of 0.35. On their own k-mesh, these sums have 0.054 states per eV and atom at the Fermi level.", "The resistivity times λ is 322 × 10⁻¹⁶ Ω m² in the ab plane and 8800 along c, with a harmonic mean of 474. A product of over 999 isn't given as a value, since it is only rough, and the k-mesh's noise can make it far too low.", "A plasma frequency under 0.2 eV may be mostly the k-mesh's noise.", "In this method it has few carriers, whose number rests on a slight overlap of the bands, so these figures are only rough.", "The remaining notes are on the crystal's structure and ground state.", "The magnetic order is undecided, since the lowest states are too close to rank with confidence."]}, "run_times": {"this_property": ["r²SCAN single point with band energies, 7 runs (28 atoms, 256 k-points, spin-polarised): from 43 s (bands at 32 k-points) to 4.8 min (bands at 320 k-points) on 16 vCPUs (AMD EPYC), summing to 20 min.", "BoltzTraP2, band interpolation and Boltzmann transport, 4 runs (28 atoms, 8 bands): from 2 s (32 irreducible k-points) to 3 s (396 irreducible k-points) on 4 vCPUs (Intel Xeon), summing to 10 s.", "Together these used 5.3 vCPU-hours."]}}